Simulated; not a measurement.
{"film": "amorphous GeO₂", "guest": "Ru", "charge": "0", "method": "Plane-wave PAW DFT in our DFT code, at Γ, in fixed periodic cells with one added atom of the guest. Many starts were proposed by a learned potential, and r²SCAN found every structure here, with a cutoff of 330 eV, coarse grids and a held total spin. Energies are single points at those structures, with a free spin and the program's search for lower electronic states, in r²SCAN, r²SCAN+rVV10 and PBEsol at 570 eV, and in HSE06 and DD-PBE0 at 510 eV. (The cutoffs are smooth, and the program's warnings quote their upper ends, 10% higher.) Another method may prefer another site, spin or path than r²SCAN's. DD-PBE0 is PBE0 with 1/ε∞ of exact exchange, here 0.4. A full shell with a wide gap was tested for a magnetic state only in r²SCAN. There is no spin–orbit coupling, and no thermal or zero-point term. A cell's highest filled and lowest empty Kohn–Sham levels are given where they lie at the guest, shifted for its images, which can put them outside the gap.", "cells": "The film is modelled by 6 periodic cells, with no surface, which were chosen from 11 for a low energy and a wide gap. First the learned potential PET-MAD-S 1.6 quenched them from the melt at a median rate of about 60 K/ps, with springs to keep hot anions from pairing. r²SCAN, in an earlier build of our DFT code, then aged each by keeping whichever of over 100 local disturbances lowered it, and r²SCAN+rVV10 relaxed it to zero stress. This record uses 2 of them.", "check_against_measurements": "This film and charge haven't been checked. In the method's main check, which it missed, singly charged ions' barriers in SiO₂ and As₂Se₃ were about a quarter too low. Six looser comparisons were from 56% too low to 31% too high, and four disputed or doubtful measurements were missed by factors of 2 to 9.", "known_errors": "Cells' barriers scatter by a median 21% of their mean. A missed chain leaves a barrier too high, and a missed site too low. Searched twice as hard from another seed, 11 barriers under 2.8 eV moved by a mean of 7% (37% at worst). Higher ones are usually too high: 11 moved by a mean of 12% (39% at worst), mostly downwards. The RPA, at r²SCAN's structures, differed from 113 full shells' barriers by a mean of 4%, and VASP's r²SCAN from 14 barriers by 1%. In cells four times as large, 9 barriers at charge +1 moved by a mean of 1.4%, and 3 other saddles weren't found again. Real films have rarer and deeper traps, and other defects, than a few small cells do.", "film_alone": {"atoms_in_a_cell": {"Ge": 36, "O": 72}, "density_g_per_cm3": 3.45, "r²SCAN_permittivity_at_Γ_as_a_median_of_three_cells": {"static": 5.12, "optical": 2.5}, "gap_at_Γ_eV": {"r²SCAN": 4.08, "r²SCAN+rVV10": 4.04, "PBEsol": 3.39, "HSE06": 5.33, "DD-PBE0": 7.73}}, "definitions": "A cell's barrier is the highest top on the lowest chain of hops found that takes the guest from its lowest site to a site at least 10 Å away, and counts from the lowest site. The search, in r²SCAN, pulled the guest from the low sites in many directions, ran elastic bands between some of them, converged the saddles that mattered, and relaxed to both sides of each. The other methods were run only at the first site and r²SCAN's one or two highest tops, so they can miss their own highest. It's that atom's own barrier, with no field and no other defect. The charge is the whole cell's, and the barrier has no correction for its images. The film's strain energy is that of its atoms as they stand, with the guest taken away, over the untouched film. Its lasting change compares the last site with the first, each emptied and relaxed. Two of the film's atoms count as bonded up to 0.33 Å over their covalent radii's sum, unless both are Si, Ge, B or P and they share two or more N, O or C neighbours. A bond is listed as broken or made only if their distance also changes by over 0.5 Å, and a metal's contacts with metals, Si or Ge aren't listed.", "this_charge's_mean_energy_over_the_stablest_at_mid-gap_eV": {"r²SCAN": 0.42, "HSE06": 0.97}, "mean_barrier_eV": {"r²SCAN": 2.44, "r²SCAN+rVV10": 2.44, "PBEsol": 2.75, "HSE06": 2.3, "DD-PBE0": 2.18}, "methods_spread_percent_of_r²SCAN's": 23, "methods_agree_on_the_cells'_order": false, "rates": {"about": "log₁₀ of the rate a second of such a move, from each method's mean barrier, with an assumed prefactor of 10¹³ a second, no field, and the film and the charge unchanged. An error of 0.2 eV is 1.5 powers of ten at 400 °C.", "100 °C": {"r²SCAN": -20.0, "r²SCAN+rVV10": -20.0, "PBEsol": -24.1, "HSE06": -18.1, "DD-PBE0": -16.4, "r²SCAN's_slowest_and_fastest_cells": [-20.9, -19.1]}, "400 °C": {"r²SCAN": -5.3, "r²SCAN+rVV10": -5.3, "PBEsol": -7.6, "HSE06": -4.2, "DD-PBE0": -3.3, "r²SCAN's_slowest_and_fastest_cells": [-5.8, -4.8]}}, "by_cell": {"cell 1": {"search": "15 paths that a learned potential proposed, 206 pulls (48 of them drawing together atoms of the film that had lost a bond) and 8 bands met 166 sites and 49 converged saddles, in 10,567 force calls, of which the last 4,051 gained little or nothing.", "barrier_eV": {"r²SCAN": 2.38, "r²SCAN+rVV10": 2.39, "PBEsol": 2.88, "HSE06": 2.18, "DD-PBE0": 2.02}, "r²SCAN": {"lowest_site": {"film's_bonds_changed": {"broken": {"Ge–O": 2}}, "neighbours_Å": "O 1.90, O 1.91, Ge 2.44, Ge 2.47, O 2.49", "guest's_Bader_charge_e": 0.88, "cell's_moment_μB": 2.0, "guest's_Hirshfeld_moment_μB": 1.51, "highest_filled_level": {"over_the_film's_valence_edge_eV": 1.41, "share_on_the_guest": 0.5}, "lowest_empty_level": {"over_the_film's_valence_edge_eV": 3.02, "share_on_the_guest": 0.65}, "film's_strain_energy_eV": 7.75, "atoms_within_3.6_Å_of_the_guest_xyz": "O -1.47 -0.75 -0.95; O 0.97 1.23 1.09; Ge 1.07 1.04 -1.93; Ge 1.09 -2.16 -0.53; O -1.70 -0.88 1.59; Ge -2.83 -0.95 0.18; O 2.35 2.18 -1.44; O 2.72 -1.90 -1.19; Ge 1.26 2.89 1.60; O -0.04 1.98 -2.94"}, "highest_top": {"distance_from_the_lowest_site_Å": 6.5, "film's_bonds_changed_since_then": {"made": {"Ge–O": 2}}, "neighbours_Å": "O 2.27, Ge 2.31, O 2.39, O 2.62", "guest's_Bader_charge_e": 0.54, "cell's_moment_μB": 2.0, "guest's_Hirshfeld_moment_μB": 2.06, "highest_filled_level": {"over_the_film's_valence_edge_eV": 3.07, "share_on_the_guest": 0.91}, "film's_strain_energy_eV": 1.58, "atoms_within_3.6_Å_of_the_guest_xyz": "O 0.11 -2.17 -0.65; Ge -0.44 -1.90 1.24; O 2.25 0.38 -0.70; O -1.44 -0.54 2.13; O 2.83 -0.86 1.67; Ge 3.40 0.44 0.66; O 0.01 3.18 -1.51"}, "hops": [{"top_eV": 2.16, "neighbours_at_the_top_Å": "O 2.14, O 2.17, Ge 2.24, O 2.35", "next_site_eV": 0.43, "neighbours_there_Å": "O 1.93, O 2.15, O 2.28, Ge 2.35", "guest_moves_Å": 2.6, "film's_largest_move_Å": 1.9, "lesser_sites_passed": 2}, {"top_eV": 1.46, "neighbours_at_the_top_Å": "O 1.84, O 2.16, Ge 2.40", "next_site_eV": 0.8, "neighbours_there_Å": "O 1.89, O 2.21, O 2.31, Ge 2.32", "guest_moves_Å": 1.9, "film's_largest_move_Å": 1.9, "lesser_sites_passed": 2}, {"top_eV": 2.08, "neighbours_at_the_top_Å": "O 1.90, O 2.14, Ge 2.27", "next_site_eV": 0.84, "neighbours_there_Å": "O 1.72, Ge 2.33, O 2.35, Ge 2.41, O 2.44, O 2.47", "guest_moves_Å": 2.8, "film's_largest_move_Å": 1.9, "lesser_sites_passed": 2}, {"top_eV": 2.38, "neighbours_at_the_top_Å": "O 2.27, Ge 2.31, O 2.39, O 2.62", "next_site_eV": 1.19, "neighbours_there_Å": "O 1.93, O 2.17, Ge 2.38", "guest_moves_Å": 4.6, "film's_largest_move_Å": 2.0, "lesser_sites_passed": 4}, {"top_eV": 2.29, "neighbours_at_the_top_Å": "O 2.10, Ge 2.46, O 2.50, O 2.52, O 2.67", "next_site_eV": 0.96, "neighbours_there_Å": "O 1.96, O 1.96, Ge 2.28", "guest_moves_Å": 1.8, "film's_largest_move_Å": 2.5, "lesser_sites_passed": 2}, {"top_eV": 2.28, "neighbours_at_the_top_Å": "O 1.90, O 1.91, O 2.34, Ge 2.41, O 2.69", "next_site_eV": 1.14, "neighbours_there_Å": "O 1.93, O 2.06, O 2.10, O 2.26", "guest_moves_Å": 4.1, "film's_largest_move_Å": 1.7, "lesser_sites_passed": 5}], "film's_bonds_changed_at_the_end": {"broken": {"Ge–O": 1}, "made": {"Ge–O": 2}}, "lasting_change_in_the_film_eV": -0.44}}, "cell 2": {"search": "4 paths that a learned potential proposed, 169 pulls (32 of them drawing together atoms of the film that had lost a bond) and 5 bands met 129 sites and 12 converged saddles, in 7,148 force calls, of which the last 3,627 gained little or nothing.", "barrier_eV": {"r²SCAN": 2.51, "r²SCAN+rVV10": 2.48, "PBEsol": 2.63, "HSE06": 2.43, "DD-PBE0": 2.35}, "r²SCAN": {"lowest_site": {"film's_bonds_changed": {"broken": {"Ge–O": 4}, "made": {"Ge–O": 2}}, "neighbours_Å": "O 1.86, O 1.87, Ge 2.39, Ge 2.48, O 2.66", "guest's_Bader_charge_e": 0.91, "cell's_moment_μB": 2.0, "guest's_Hirshfeld_moment_μB": 1.49, "highest_filled_level": {"over_the_film's_valence_edge_eV": 1.27, "share_on_the_guest": 0.49}, "lowest_empty_level": {"over_the_film's_valence_edge_eV": 3.17, "share_on_the_guest": 0.63}, "film's_strain_energy_eV": 7.84, "atoms_within_3.6_Å_of_the_guest_xyz": "O 1.49 -1.10 0.14; O -0.99 1.43 -0.67; Ge 0.03 0.47 2.35; Ge -2.33 -0.78 0.34; O -0.08 -0.60 -2.59; O -2.58 -1.24 -1.39; Ge 1.64 -2.85 0.31; O -1.65 0.29 2.88; O 0.09 -3.36 -0.35; Ge -1.85 -0.60 -2.84; O 0.38 2.15 2.81; O 1.06 -0.58 3.36; Ge -1.88 2.92 -0.85"}, "highest_top": {"distance_from_the_lowest_site_Å": 9.4, "film's_bonds_changed_since_then": {"broken": {"Ge–O": 2}, "made": {"Ge–O": 4}}, "neighbours_Å": "O 2.32, O 2.34, Ge 2.50, Ge 2.57, O 2.71, Ge 2.80", "guest's_Bader_charge_e": 0.43, "cell's_moment_μB": 2.0, "guest's_Hirshfeld_moment_μB": 1.97, "highest_filled_level": {"over_the_film's_valence_edge_eV": 2.82, "share_on_the_guest": 0.7}, "film's_strain_energy_eV": 1.37, "atoms_within_3.6_Å_of_the_guest_xyz": "O -2.01 1.02 -0.55; O 0.29 -1.20 1.99; Ge -2.41 -0.36 0.57; Ge -0.39 0.40 2.51; O -2.01 -1.71 -0.62; O 0.99 1.51 2.12; Ge -0.49 -2.58 -0.97; O 0.99 -2.06 -1.86; O -2.14 0.25 2.24; O 0.31 1.95 -2.59; O 3.00 -1.37 -0.04; O 0.14 -3.41 0.47; Ge -0.39 -2.84 2.02"}, "hops": [{"top_eV": 1.81, "neighbours_at_the_top_Å": "O 2.01, O 2.18, Ge 2.53", "next_site_eV": 0.8, "neighbours_there_Å": "O 1.89, O 2.27, Ge 2.33", "guest_moves_Å": 4.3, "film's_largest_move_Å": 1.9, "lesser_sites_passed": 1}, {"top_eV": 1.54, "neighbours_at_the_top_Å": "O 1.89, O 2.35, Ge 2.38, O 2.51", "next_site_eV": 0.42, "neighbours_there_Å": "O 1.71, O 2.24, Ge 2.38, Ge 2.40", "guest_moves_Å": 1.5, "film's_largest_move_Å": 1.3, "lesser_sites_passed": 1}, {"top_eV": 1.25, "neighbours_at_the_top_Å": "O 1.82, O 2.26, Ge 2.37, Ge 2.40", "next_site_eV": 0.57, "neighbours_there_Å": "O 2.02, O 2.03, Ge 2.24, O 2.62", "guest_moves_Å": 0.9, "film's_largest_move_Å": 1.7, "lesser_sites_passed": 1}, {"top_eV": 1.89, "neighbours_at_the_top_Å": "O 1.98, O 2.19, Ge 2.25", "next_site_eV": 0.87, "neighbours_there_Å": "O 1.93, O 2.33, Ge 2.38, O 2.53", "guest_moves_Å": 2.9, "film's_largest_move_Å": 1.4}, {"top_eV": 2.51, "neighbours_at_the_top_Å": "O 2.32, O 2.34, Ge 2.50, Ge 2.57, O 2.71, Ge 2.80", "next_site_eV": 1.34, "neighbours_there_Å": "O 1.97, O 2.18, Ge 2.32", "guest_moves_Å": 2.9, "film's_largest_move_Å": 1.3}], "film's_bonds_changed_at_the_end": {"broken": {"Ge–O": 3}, "made": {"Ge–O": 4}}, "lasting_change_in_the_film_eV": -1.73}}}, "doubts": ["Some of these results are doubtful; see the notes after them."], "notes_on_the_results": {"doubts": ["At the highest top in cell 1, the program questions the state or energy in r²SCAN, r²SCAN+rVV10 and PBEsol (changed_orbitals).", "In cell 2 a clearly lower chain goes 9.5 Å, so the barrier depends much on the distance that is asked."]}, "run_times": ["further relaxations at one charge, in r²SCAN at the searches' cutoff, in our DFT code, 2 runs (109 atoms): 2,971 to 8,838 s each on 16 vCPUs (AMD EPYC, Intel Xeon).", "a stretch of the search for hops, in r²SCAN at the searches' cutoff, in our DFT code, 6 runs (109 atoms): 5,252 to 10,715 s each on 16 vCPUs (AMD EPYC, Intel Xeon, Intel Xeon 6975P-C).", "searches for saddles and their ends with a learned potential, and not DFT, 4 runs (109 atoms): 666 to 774 s each on one shared H100.", "saddles from proposed paths, in r²SCAN at the searches' cutoff, in our DFT code, 2 runs (109 atoms): 5,798 to 15,837 s each on 16 vCPUs (AMD EPYC, Intel Xeon).", "a stretch of the search for hops, in r²SCAN at the searches' cutoff, in our DFT code, 2 runs (109 atoms): 1,401 to 1,509 s each on one H100.", "bands that could complete a lower chain, in r²SCAN at the searches' cutoff, in our DFT code (109 atoms): 233 s on one H100.", "single points in r²SCAN, with the search for lower states, in our DFT code, 8 runs (108 to 109 atoms): 59 to 1,188 s each on 8 vCPUs (AMD EPYC, AMD EPYC 9755, Intel Xeon).", "single points in r²SCAN, then r²SCAN+rVV10, then PBEsol, with the search for lower states, in our DFT code, 5 runs (109 atoms): 282 to 552 s each on 8 vCPUs (AMD EPYC, AMD EPYC 9755).", "single points in HSE06, then DD-PBE0, with the search for lower states, in our DFT code, 5 runs (109 atoms): 38 to 64 s each on one H100.", "relaxations of the film with the guest taken out, in r²SCAN at the searches' cutoff, in our DFT code, 2 runs (108 atoms): 347 to 540 s each on 4 vCPUs (Intel Xeon)."]}